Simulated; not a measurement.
{"formula": "MnFeNi14", "space_group": "P4/mmm", "property": "electric field gradients and quadrupole couplings", "method": {"name": "r²SCAN", "program": "our DFT code", "known_error": "In our tests on 74 crystals, none a known magnet or with a U, 83 quadrupole couplings lay typically 10% from the measured ones, but small ones can be far off, and in four salts with nearly degenerate d orbitals Fe's Mössbauer splittings were mostly 1.6 to 3 times too large."}, "notes": ["The gradients are for atoms at rest. Vzz is the tensor's principal value of largest size. A coupling is the size of eQVzz/h, for the isotope's tabulated quadrupole moment Q (Stone, IAEA, INDC(NDS)-0833, 2021). A site's number counts its element's sites in the structure's order.", "The gradients are those of the magnetic state, whose order, uneven filling of the orbitals or slight distortion can give a site a gradient or an asymmetry that the structure's symmetry forbids. Where it makes a site's atoms differ, the largest is given. An NQR line leaves out the hyperfine field of that order, which would split it.", "The remaining notes are on the crystal's structure and ground state.", "r²SCAN puts the magnetic metals Cr, Fe and Co too low in energy beside many of their compounds, so one that has been made can seem unstable, most of all where that element is among its competing phases.", "r²SCAN can give a metal moments that are too large, or that the real one lacks, and can choose the wrong order."], "caution": "Some of these results are doubtful; see the notes after them.", "values": {"sites": {"Mn": {"Vzz_1e21_V_per_m2": -0.42, "asymmetry": 0.0, "Vzz_axis": "along c", "isotope": "55Mn", "quadrupole_coupling_size_MHz": 3.35, "highest_NQR_line_MHz": 1.0}, "Fe": {"Vzz_1e21_V_per_m2": -1.05, "asymmetry": 0.0}, "Ni1": {"Vzz_1e21_V_per_m2": -1.32, "asymmetry": 0.0, "isotope": "61Ni", "quadrupole_coupling_size_MHz": 5.19, "highest_NQR_line_MHz": 2.59}, "Ni2": {"Vzz_1e21_V_per_m2": -0.82, "asymmetry": 0.0, "isotope": "61Ni", "quadrupole_coupling_size_MHz": 3.2, "highest_NQR_line_MHz": 1.6}, "Ni3": {"Vzz_1e21_V_per_m2": 0.87, "asymmetry": 0.65, "isotope": "61Ni", "quadrupole_coupling_size_MHz": 3.42, "highest_NQR_line_MHz": 1.83}, "Ni4": {"Vzz_1e21_V_per_m2": 1.38, "asymmetry": 0.31, "isotope": "61Ni", "quadrupole_coupling_size_MHz": 5.4, "highest_NQR_line_MHz": 2.74}, "Ni5": {"Vzz_1e21_V_per_m2": 1.89, "asymmetry": 0.43, "isotope": "61Ni", "quadrupole_coupling_size_MHz": 7.41, "highest_NQR_line_MHz": 3.82}}}, "structure": {"cell": {"a": 4.955, "c": 7.006}, "sites": [["Mn", "1a", 0, 0, 0], ["Fe", "1c", 0.5, 0.5, 0], ["Ni", "1b", 0, 0, 0.5], ["Ni", "1d", 0.5, 0.5, 0.5], ["Ni", "2e", 0, 0.5, 0.5], ["Ni", "2f", 0, 0.5, 0], ["Ni", "8r", 0.2515, 0.2515, 0.2532]], "relaxed_in": "r²SCAN", "starting_structure": "a calculated one from the Alexandria database"}, "ground_state": {"method": "r²SCAN", "program": "our DFT code", "energy_above_hull_meV_per_atom": 17, "magnetic_order": "ferromagnetic"}, "notes_on_the_results": {"notes": ["At Mn, a coarser mesh of k-points changes the gradient by 7%.", "By Löwdin's projections, Mn's d orbitals hold 5.73 electrons, and dxy + dx²−y² − (dxz + dyz)/2 − dz² is −0.02, with z along the axis of Vzz. These counts move charge from anions to cations, so they compare only between sites with like neighbours, and to about 0.03 electron. A positive imbalance makes Vzz more positive, but uneven p orbitals, which aren't counted, often outweigh it.", "The gradient at Ni1, Ni2, Ni3, Ni4 and Ni5 is less sure than the known error says. In our repeats of gradients over 0.3 × 10²¹ V/m² that passed our other checks, our DFT code's and VASP's sizes differed by over a quarter at 17 of 48 sites of Ni and 12 of 44 of Ir, against 4% of all others.", "At Fe, Ni1, Ni2, Ni3, Ni4 and Ni5, a coarser mesh of k-points may change the gradient by up to a quarter, or by 0.04 × 10²¹ V/m² where it is small."]}, "run_times": {"this_property": ["Our DFT code, r²SCAN single point with electric field gradients, 2 runs (16 atoms, spin-polarised): 78 s (490 k-points) and 2.2 min (1,134 k-points) on 16 vCPUs (Intel Xeon).", "Our DFT code, r²SCAN single point (16 atoms, 1,200 k-points, spin-polarised): 2.3 min on 16 vCPUs (Intel Xeon).", "Together these used 94 vCPU-minutes."]}}